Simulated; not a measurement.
{"subject": "Diffusion of one Cu adatom on Mo(110) under 1.5% of biaxial tension", "series": ["Adatoms on Mo(110) under 1.5% of biaxial tension, in which the adatom changes", "Cu adatoms on Mo(110), under strain, in which the biaxial strain changes"], "substrate": "The cell has Mo₆₄ and one adatom, in 11.05 × 11.05 Å at 109°, and is 22.2 Å high. It was cut from the bcc crystal (a = 3.143 Å in r²SCAN+rVV10), with close-packed rows along x, and its lowest 32 atoms are held. The clean slab was relaxed in each semilocal method, also from one random shake, which found nothing lower by over 0.02 eV. No other reconstruction was tried, whatever the real face does.", "method": {"r²SCAN+rVV10": "Plane-wave PAW in the DFT code, with a cutoff of 450 eV (the middle of a smooth one), 3 × 3 k-points centred on Γ, Gaussian smearing of 0.15 eV extrapolated to zero, and a dipole correction. Sites and saddles were run without spin, unless a test of each found a lower magnetic state. Each site and saddle is converged to 0.03 eV/Å on DFT's own forces, and each saddle's DFT curvature along its path is negative or nearly zero, unless a doubt says otherwise. Forces had an SCF tolerance of 1e-6 eV an atom, which is looser than the default. Each energy had the default, and the program's search for lower electronic states.", "PBEsol": "Converged in the same way at its own lattice constant (-0.4%), with a cutoff of 420 eV. Its points began at r²SCAN+rVV10's, and it had no search of its own for other sites or paths.", "RPBE": "Converged in the same way at its own lattice constant (+1.0%), with a cutoff of 420 eV. Its points began at r²SCAN+rVV10's, and it had no search of its own for other sites or paths.", "search": "The learned potential PET-MAD-S v1.6.0 and then PET-OMat-S v1.0.0, corrected to this case's 10 r²SCAN+rVV10 points, proposed the structures. From 6 unlike places it found 1 site and traced 2 paths between sites, and 2 exchanges with one surface atom, of which DFT followed the lowest if it came within about 0.6 eV of the hops. Every energy here is DFT's, but which sites a saddle joins, and the stability of each point in other directions, rest on that corrected potential. An exchange that DFT didn't follow can still end far below the adatom's lowest site.", "left_out": "The energies have no zero-point or thermal part, and no spin–orbit coupling. The cell is neutral, and the surface has no defects but those named."}, "known_errors": ["No measurement on a strained, capped, alloyed or partly covered metal was compared. Against 87 measured barriers on flat faces, mostly of metals, r²SCAN+rVV10's median error is 26% (0.08 eV), more often too high than too low, which misses our mark of 20%. Between cases that share an adatom or a substrate and differ by over 0.1 eV, it has the right order in 169 of 186 pairs, with a mean error of 47% of the mean difference. The measurements have errors too, and those of different laboratories sometimes differ severalfold. On the 67 that all three have, the median errors are 25% in r²SCAN+rVV10, 26% in PBEsol and 19% in RPBE.", "Against 26 measured adsorption energies of metal atoms, nearly all on metals, r²SCAN+rVV10's median error is 26% (0.53 eV; always guessing the measured median gives 15%), and it binds too strongly in 21. That misses our mark of 10%.", "A harder search from other starts, begun on another potential, was made for 24 random cases of this sort. It changed none of 31 barriers by over 0.03 eV, and 2 more had a value in only one of the searches. Rearranged structures are only met by chance, and it met one over 0.1 eV below the usual search's lowest in 1 of those cases. In one its lowest site was 1.6 eV (20%) higher.", "In 15 random cases on flat metals, two more layers with a finer k-mesh and more vacuum changed barriers by a mean of 0.01 eV (2% of their mean size) and at most 0.03 eV, and adsorption energies by a mean of 0.04 eV (1% or less of their mean size) and at most 0.14 eV. In 1 case the larger cell gave no barrier. In one more the two cells' lowest sites were unlike structures, 2.8 eV apart.", "In 11 random cases on flat metals, a wider cell changed barriers by a mean of 0.01 eV (3% of their mean size) and at most 0.07 eV, and adsorption energies by a mean of 0.04 eV (1% of their mean size) and at most 0.11 eV. In one more the two cells' lowest sites were unlike structures, 1.1 eV apart."], "meanings": "An adsorption energy is from the clean slab and the free atom, and is negative where the atom binds. A barrier for hopping is the highest saddle on the lowest route that was found from the adatom's lowest site to a copy of it, less that site's energy. A structure counts as rearranged, and not as a site, if an atom of the slab has left its place, or if the adatom lies over 2 Å below where it would touch the slab from above (by covalent radii).", "energies_eV": {"barrier for hopping, in the easiest direction": {"r²SCAN+rVV10": 0.274, "PBEsol": 0.279, "RPBE": 0.213}, "adsorption energy": {"r²SCAN+rVV10": -3.753, "PBEsol": -3.742, "RPBE": -2.94}}, "agreement_between_methods": ["The barrier for hopping spans 0.066 eV among these 3 methods, or 26% of their mean size.", "The adsorption energy spans 0.813 eV among these 3 methods, or 23% of their mean size.", "They agree on the sign of each energy that more than one of them gives."], "rates_per_second": {"about": "At 25, 100, 250 and 400 °C, for crossing one copy of that saddle from the site that its barrier counts from, by transition-state theory with no tunnelling or recrossing. Every method takes r²SCAN+rVV10's prefactors, which treat the adatom alone, on a held slab, as a quantum harmonic oscillator. The prefactors haven't been checked against measurements, and an error of 0.1 eV in a barrier changes a rate 49-fold at 25 °C and 5.6-fold at 400 °C.", "hopping, in the easiest direction": {"prefactor": "1.1e12, 1.1e12, 1.1e12, 1.1e12 (from vibrations of 1.0, 3.6 and 5.2 THz at the site, and 3.2 and 5.5 THz across the saddle)", "r²SCAN+rVV10": "2.5e7, 2.1e8, 2.4e9, 9.4e9", "PBEsol": "2.0e7, 1.8e8, 2.2e9, 8.6e9", "RPBE": "2.7e8, 1.4e9, 9.4e9, 2.7e10", "fastest_over_slowest": "13, 7.8, 4.3, 3.1"}}, "routes_in_r²SCAN+rVV10": {"barrier for hopping, in the easiest direction": "Routes of this height span the whole plane. On the corrected potential one of them has 1 move, of 2.8 Å, and advances by (-0.9, 2.6) Å."}, "sites_and_saddles_in_r²SCAN+rVV10": {"lowest site": {"place": "a long bridge (the lattice's own site)", "nearest_neighbours_A": "2 Mo at 2.50, 1 Mo at 2.86, 1 Mo at 2.91", "height_over_the_clean_slab's_outermost_atom_A": 1.85, "most_displaced_atom_of_the_slab": "Mo, by 0.07 Å", "adatom's_Bader_charge_e": -0.29, "adatom's_Hirshfeld_moment_muB": 0.0, "change_in_the_work_function_eV": -0.12, "atoms_around_the_adatom_A": "Cu 0.00 0.00 0.00; Mo 0.99 1.34 -1.86; Mo -0.93 -1.38 -1.86; Mo -1.81 1.28 -1.82; Mo 1.86 -1.31 -1.82; Mo 0.03 -0.02 -3.95"}, "saddle of the hop": {"energy_over_the_lowest_site_eV": 0.274, "place": "a short bridge", "nearest_neighbours_A": "2 Mo at 2.48", "height_over_the_clean_slab's_outermost_atom_A": 1.99, "most_displaced_atom_of_the_slab": "Mo, by 0.08 Å", "adatom's_Bader_charge_e": -0.25, "adatom's_Hirshfeld_moment_muB": 0.0, "change_in_the_work_function_eV": -0.18, "adatom's_rough_share_of_the_motion_along_the_path": 0.98, "atoms_around_the_adatom_A": "Cu 0.00 0.00 0.00; Mo 0.50 -1.37 -2.00; Mo -0.50 1.37 -2.00; Mo 2.28 1.28 -1.96; Mo -2.29 -1.28 -1.96; Mo 3.22 -1.30 -1.97; Mo -3.23 1.30 -1.97"}}, "clean_surface": {"work_function_eV": {"r²SCAN+rVV10": 4.68, "PBEsol": 4.66, "RPBE": 4.38}, "top_layer's_d_band_centre_from_the_Fermi_level_eV": {"r²SCAN+rVV10": {"Mo": -0.2}}}, "free_atom": {"moment_muB": {"r²SCAN+rVV10": 1.0, "PBEsol": 1.0, "RPBE": 1.0}}, "run_times": ["r²SCAN+rVV10 relaxation of a bulk metal in the DFT code (1 atoms): 9 s on 8 vCPUs (AMD EPYC).", "r²SCAN+rVV10 relaxation of a clean slab (64 atoms): 435 s on 16 vCPUs (AMD EPYC).", "search for sites and paths on the learned potential PET-MAD-S v1.6.0 (65 atoms): 310 s on 8 vCPUs (AMD EPYC).", "r²SCAN+rVV10 single points that steer the search in the DFT code, 2 runs (65 atoms): 59 to 247 s each on 16 vCPUs (Intel Xeon).", "search for sites and paths on the learned potential PET-OMat-S v1.0.0, corrected to the DFT points so far, 3 runs (65 atoms): 83 to 218 s each on 8 vCPUs (AMD EPYC, Intel Xeon).", "r²SCAN+rVV10 points that settle a minimum, and its search for lower states, in the DFT code (65 atoms): 1,077 s on 16 vCPUs (Intel Xeon).", "r²SCAN+rVV10 points that settle a saddle, and its search for lower states, in the DFT code (65 atoms): 707 s on 16 vCPUs (Intel Xeon).", "r²SCAN+rVV10 single point of a clean slab, with the search for lower states, in the DFT code (64 atoms): 434 s on 16 vCPUs (AMD EPYC).", "r²SCAN+rVV10 states of a free atom in the DFT code (1 atoms): 31 s on 8 vCPUs (AMD EPYC).", "r²SCAN+rVV10 single points for the adatom's vibrations in the DFT code, 2 runs (65 atoms): 521 to 553 s each on 16 vCPUs (AMD EPYC 9755).", "PBEsol relaxation of a bulk metal in the DFT code (1 atoms): 7 s on 8 vCPUs (AMD EPYC).", "PBEsol relaxation of a clean slab, 2 runs (64 atoms): 27 to 379 s each on 16 vCPUs (AMD EPYC).", "PBEsol single point of a clean slab, with the search for lower states, in the DFT code (64 atoms): 327 s on 16 vCPUs (AMD EPYC).", "PBEsol states of a free atom in the DFT code (1 atoms): 11 s on 8 vCPUs (AMD EPYC).", "PBEsol points that settle a minimum, and its search for lower states, in the DFT code (65 atoms): 432 s on 16 vCPUs (Intel Xeon Platinum 8488C).", "PBEsol points that settle a saddle, and its search for lower states, in the DFT code (65 atoms): 553 s on 16 vCPUs (AMD EPYC 9755).", "RPBE relaxation of a bulk metal in the DFT code (1 atoms): 7 s on 8 vCPUs (AMD EPYC).", "RPBE relaxation of a clean slab, 2 runs (64 atoms): 21 to 336 s each on 16 vCPUs (AMD EPYC).", "RPBE single point of a clean slab, with the search for lower states, in the DFT code (64 atoms): 323 s on 16 vCPUs (AMD EPYC).", "RPBE states of a free atom in the DFT code (1 atoms): 11 s on 8 vCPUs (AMD EPYC).", "RPBE points that settle a minimum, and its search for lower states, in the DFT code (65 atoms): 367 s on 16 vCPUs (AMD EPYC).", "RPBE points that settle a saddle, and its search for lower states, in the DFT code (65 atoms): 477 s on 16 vCPUs (AMD EPYC 9755)."]}